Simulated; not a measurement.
{"formula": "BaAu9Bi2", "space_group": "R-3m", "property": "orbital make-up of the electronic states", "method": {"name": "r²SCAN, with Löwdin's projections of the states", "program": "our DFT code", "known_error": "In our tests on 61 crystals, our DFT code and VASP agreed within 0.05 eV on a centre and 1 point on a share nine times in ten, but another choice of orbitals often changes a share by 10 to 60% of itself, and typically moves a centre by 0.1 eV, or by 0.3 for an early metal's d and 0.7 for a metal's p."}, "notes": ["Our DFT code projects the states on free atoms' orbitals, made orthogonal by Löwdin's method, and our own script averages over energy, so counts and shares are approximate.", "A shell's centre is the mean energy of the middle 80% of its filled states, over all its element's atoms, and its marks are the means around their 10% and 90% points. Its count includes its share of the bonds, so a formally empty shell has one too.", "Energies are from the Fermi level, and states are counted down to −12 eV, or −17 for Ba 5p, Bi 6s and Bi 6p. A shell may have gaps between its marks, so its centre is a mean and needn't be a level. Weight in a distant band can pull a mark far out, and the centre too.", "Densities of states are of both spins, and are converged to about 5%, except beside narrow peaks and in dips. Those at the Fermi level are averaged over about 0.1 eV, so beside a steep edge they take in its tail.", "The empty d shell of Ba is projected on for the shares, and not for the counts.", "The d shell of Ba is wide enough to take in part of the neighbours' states, so its weight at the Fermi level can be too high.", "These states are calculated without spin–orbit coupling, which would split Au 5d, Ba 5p and Bi 6p."], "caution": "Some of these results are doubtful; see the notes after them.", "structure": {"cell": {"a": 5.725, "c": 27.717}, "sites": [["Ba", "3a", 0, 0, 0], ["Au", "3b", 0, 0, 0.5], ["Au", "6c", 0, 0, 0.3335], ["Au", "18h", 0.1652, 0.8348, 0.2497], ["Bi", "6c", 0, 0, 0.1496]], "relaxed_in": "r²SCAN", "starting_structure": "a calculated one from the Alexandria database"}, "values": {"filled_shells": {"Ba 5p": {"electrons_per_atom": 6.0, "centre_eV": -13.7, "lower_mark_eV": -13.8, "upper_mark_eV": -13.0}, "Au 5d": {"electrons_per_atom": 9.8, "centre_eV": -4.38, "lower_mark_eV": -6.1, "upper_mark_eV": -2.7}, "Bi 6s": {"electrons_per_atom": 2.0, "centre_eV": -10.85, "lower_mark_eV": -12.4, "upper_mark_eV": -4.7}, "Bi 6p": {"electrons_per_atom": 3.3, "centre_eV": -3.04, "lower_mark_eV": -6.7, "upper_mark_eV": -0.5}}, "states_at_the_fermi_level_per_eV_per_atom": 0.34, "mean_states_per_eV_per_atom_in_ranges_from_the_fermi_level": {"−1.5 to 0 eV": 0.33, "−0.3 to 0 eV": 0.3, "0 to 0.3 eV": 0.3, "0 to 1.5 eV": 0.32}, "shares_at_the_fermi_level_percent": {"Bi 6p": 30, "Au 5d": 18, "Ba 5d": 11, "Bi 6s": 1, "the rest": 40}, "states_at_the_fermi_level_per_eV_per_atom_of_its_element": {"Ba 5d": 0.46, "Au 5d": 0.078, "Bi 6s": 0.029, "Bi 6p": 0.6}}, "ground_state": {"method": "r²SCAN", "program": "our DFT code", "energy_above_hull_meV_per_atom": 11, "magnetic_order": "none"}, "notes_on_the_results": {"notes": ["Within 1.5 eV of the Fermi level the density of states, per eV and atom and averaged over about 0.1 eV, is highest (0.56) at the lower end of that range. Within 1.5 eV of the Fermi level it is lowest (0.20) at +0.90 eV.", "The rest of the states lies in shells that aren't named, such as most elements' outer s, or in no orbital, as between the atoms. At the Fermi level it is so large that the named shells are a poor description. Most metals' empty p shells aren't projected on, so their neighbours' counts and shares take in part of that weight."]}, "run_times": {"this_property": ["Our DFT code, r²SCAN single point with density of states, 2 runs (12 atoms, 7×7×7 k-mesh, 14×14×14 k-mesh for the density of states): 36 to 45 s each on 16 vCPUs (AMD EPYC).", "Of these, the runs added for the analysis of the shells (methods run: r²SCAN) used 12 vCPU-minutes.", "Of these, the runs added for the analysis of the Fermi level (methods run: r²SCAN) used 9.6 vCPU-minutes.", "A calculation may also rest on runs that weren't added for it."]}}